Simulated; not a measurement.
{"formula": "La2Mg4NiAu", "space_group": "Amm2", "property": "optical response and colour of a metal", "method": {"name": "r²SCAN", "program": "dft", "known_error": "In our tests on 21 metals, its reflectance near 633 nm missed the measured one by 4 percentage points in the median, but by 19 to 28 in copper, TiN and AuAl₂, and in an earlier test by 38 in VN."}, "notes": ["The spectrum is that of independent particles, without local fields or spin–orbit coupling. The free electrons' damping isn't calculated, but taken as 0.1 eV. The transitions between bands are smeared by 0.1 eV, and their lifetimes, which would smooth peaks and dips, are left out.", "A reflectance is a flat surface's at normal incidence, and the colour is that of its mirror reflection in daylight. They and ε are means over polarisations. The film is free-standing and has that mean ε, and the sunlight is AM1.5G. The sphere is far smaller than the wavelength, and a value for a range is a mean over photon energy.", "r²SCAN misplaces the f levels of La, so the transitions from or to them are unreliable.", "The lowest plasmon is taken as the first energy at which ε₁ rises through zero with an ε₂ under 2, or under 5 if that zero is sharp. The strongest peak of energy loss can lie far higher. Over 8 eV ε₁ often grazes zero, so the plasmon can be many eV wide, and another zero could have counted. Its energy hasn't been tested against measurement."], "structure": {"cell": {"a": 8.17, "b": 4.484, "c": 10.316}, "sites": [["La", "2a", 0, 0, 0], ["La", "2b", 0.5, 0, 0.1073], ["Mg", "4c", 0.187, 0, 0.7054], ["Mg", "4c", 0.2953, 0, 0.3927], ["Ni", "2a", 0, 0, 0.2627], ["Au", "2b", 0.5, 0, 0.8191]], "relaxed_in": "r²SCAN", "starting_structure": "a calculated one from the Open Quantum Materials Database"}, "values": {"unscreened_plasma_energy_of_free_electrons_eV": 3.09, "least_unscreened_plasma_energy_over_polarisations_eV": 2.54, "polarisation_of_plasmon_and_onset": "along b", "lowest_plasmon_eV": 11.11, "interband_onset_eV": null, "reflectance_percent": {"450 nm": 61, "550 nm": 64, "633 nm": 63, "650 nm": 63}, "permittivity_at_633_nm": {"ε1": -7.5, "ε2": 25}, "interband_ε2": {"0.5 eV": 65, "0.75 eV": 43, "1 eV": 30, "1.25 eV": 24, "1.5 eV": 27, "2 eV": 23, "3 eV": 8.9, "5 eV": 4.4}, "plasmonic_quality_−ε1/ε2_at_633_nm": 0.3, "colour_CIELAB": {"L*": 84, "a*": -1, "b*": 2, "C*": 2}, "sunlight_absorbed_by_an_opaque_piece_percent": 38, "daylight_through_a_10_nm_film_percent": 22, "width_of_hyperbolic_range_eV": 0.0, "absorption_of_a_small_sphere_in_water_um2_per_um3": {"400 to 700 nm": 18, "700 to 1350 nm": 5.0}, "mean_interband_ε2_from_800_to_2500_nm": 35}, "ground_state": {"method": "r²SCAN", "program": "dft", "energy_above_hull_meV_per_atom": 5, "magnetic_order": "none"}, "notes_on_the_results": {"notes": ["The free electrons' plasma energy is 3.09 eV (2.8 along a, 3.8 along b and 2.5 along c). The plasmon is given for light polarised along b, where the crystal conducts best. With the transitions between bands, the lowest plasmon lies at 11.11 eV, where that polarisation's ε₁ rises through zero and ε₂, with the free electrons' part, is 0.60.", "For light polarised along b, the ε₂ of the transitions between bands is already over 1 at 0.3 eV, the lowest energy that is looked at, so no onset is given. A clear window, in which it stays under 1 just above the plasmon, is looked for only where the plasmon lies under 5 eV.", "At 633 nm, depending on the polarisation, it reflects 62% along a, 64% along b and 65% along c, a contrast of 3 points.", "The absorption of a small sphere of it in water has no strong, clear peak between 0.5 and 5 eV, but rises to 97 μm² per μm³ by 5 eV. The sphere's plasmon needs ε₁ near −3.5 and a small ε₂.", "From 0.3 eV, the lowest energy that is looked at, to 1.75 eV, ε₁ is negative for one polarisation and positive for another. But to count as hyperbolic it has to be larger in size than ε₂ in both, and no such range is 0.05 eV wide. Within that stretch it comes nearest at 1.24 eV, where ε is −0.85 + 21i along a, −9.6 + 26i along b and 9.9 + 26i along c."]}, "run_times": {"this_property": ["r²SCAN single point with independent-particle optics (8 atoms, 400 k-points, 200-point k-mesh for the optics, 134 bands, k·p interpolation between the k-points): 2.1 min on 4 vCPUs (AMD EPYC)."]}}